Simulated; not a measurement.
{"formula": "Rb3CoF6", "space_group": "P-1", "property": "orbital make-up of the electronic states", "method": {"name": "r²SCAN+U (U = 2.3 eV on Co), with Löwdin's projections of the states", "program": "our DFT code", "known_error": "In our tests on eleven compounds of Cr to Ni, VASP's U, which acts on other orbitals than our DFT code's, gave the d states 1 to 9 points more of the valence edge, in one made the lowest empty state another band's, and moved the d states' centre up by up to 0.4 eV and the anion's p down by up to 0.6 in the five where those were compared, while another choice of orbitals often changes a share by 10 to 60% of itself."}, "notes": ["Our DFT code projects the states on free atoms' orbitals, made orthogonal by Löwdin's method, and our own script averages over energy, so counts and shares are approximate.", "A shell's centre is the mean energy of the middle 80% of its filled states, over all its element's atoms, and its marks are the means around their 10% and 90% points. Its count includes its share of the bonds, so a formally empty shell has one too.", "What a shell has below the lowest energy that is counted, as in the 2s bands of N, O and F, is left out, so its count can be short.", "Energies are from the valence-band top, and states are counted down to −12 eV, or −17 for Rb 4p. A shell may have gaps between its marks, so its centre is a mean and needn't be a level. Weight in a distant band can pull a mark far out, and the centre too.", "The U lowers the filled states of the shell that it acts on and raises the empty ones, so these figures depend on its size.", "The shares of the highest filled and the lowest empty state are means over any states that are degenerate with them. Those within 0.3 eV can differ, since a flatter band nearby can outweigh that state.", "The rest of the states lies in shells that aren't named, such as most elements' outer s, or in no orbital, as between the atoms. Most metals' empty p shells aren't projected on, so their neighbours' counts and shares take in part of that weight.", "These states are calculated without spin–orbit coupling, which would split Rb 4p.", "The remaining notes are on the crystal's structure and ground state.", "In our tests on five chlorides and bromides, the gap in r²SCAN with a U was up to 1.5 eV too narrow. We have tested no fluoride, whose gap may be several eV too narrow.", "r²SCAN+U can choose the wrong magnetic order, or give one to a crystal that really has none.", "With a U, an order of the d orbitals can distort a crystal far more than it really does."], "caution": "The crystal's structure or ground state is in some doubt; see the notes after the results.", "values": {"filled_shells": {"Rb 4p": {"electrons_per_atom": 6.0, "centre_eV": -7.78, "lower_mark_eV": -8.0, "upper_mark_eV": -7.4}, "Co 3d": {"electrons_per_atom": 6.6, "centre_eV": -4.14, "lower_mark_eV": -6.0, "upper_mark_eV": -0.2}, "F 2p": {"electrons_per_atom": 5.8, "centre_eV": -1.76, "lower_mark_eV": -3.4, "upper_mark_eV": -0.8}}, "shares_within_0.3_eV_of_the_valence_band_top_percent": {"F 2p": 62, "Co 3d": 36, "the rest": 2}, "shares_within_0.3_eV_of_the_conduction_band_bottom_percent": {"Co 3d": 87, "F 2p": 12, "the rest": 1}, "shares_of_the_highest_filled_state_percent": {"Co 3d": 57, "F 2p": 42, "the rest": 1}, "shares_of_the_lowest_empty_state_percent": {"Co 3d": 85, "F 2p": 14, "the rest": 1}}, "structure": {"cell": {"a": 6.127, "b": 6.235, "c": 6.47, "alpha": 61.33, "beta": 62.3, "gamma": 61.89}, "sites": [["Rb", "1a", 0, 0, 0], ["Rb", "2i", 0.2556, 0.2384, 0.2648], ["Co", "1h", 0.5, 0.5, 0.5], ["F", "2i", 0.2246, 0.3601, 0.6515], ["F", "2i", 0.2831, 0.7595, 0.6639], ["F", "2i", 0.3791, 0.7339, 0.2169]], "relaxed_in": "r²SCAN+U (U = 2.3 eV on Co)", "starting_structure": "a calculated one from the Materials Cloud three-dimensional crystals database, as copied in the data set Massive Atomic Diversity"}, "ground_state": {"method": "r²SCAN+U", "program": "our DFT code", "energy_above_hull_meV_per_atom": 0, "magnetic_order": "antiferromagnetic", "kind_of_order_is_decided_in_this_method": false}, "notes_on_the_results": {"notes": ["The highest energy at which Rb 4p holds most of the states is −7.46 eV, and the next band begins 1.30 eV above that.", "The remaining notes are on the crystal's structure and ground state.", "The starting structure has space group Fm-3m with 10 atoms in the primitive cell.", "The magnetic order is undecided, since the lowest states are too close to rank with confidence.", "The gap depends on the order: in r²SCAN+U and on the same k-points, another state, with a net moment of 4.0 μB per formula unit, has a gap that is 0.07 eV narrower.", "The electrons with a U may settle in several states, and this is the lowest that a search found in this cell.", "The search for the ground state also went on from the structure and moments of another calculation of this crystal, which had ended lower than its usual starts, and whose times aren't counted here. That calculation began from its own structure, in space group P-1, which may have been a measured one."]}, "run_times": {"this_property": ["Our DFT code, r²SCAN+U single point with density of states (20 atoms, 75 k-points, 660-point k-mesh for the density of states, spin-polarised): 4.5 min on 16 vCPUs (Intel Xeon)."]}}